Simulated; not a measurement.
{"formula": "NiPdO", "space_group": "P4/mmm", "property": "Bader charges", "method": {"name": "r²SCAN, with Bader's analysis of the density", "program": "our DFT code", "known_error": "In our tests on over 100 crystals, our DFT code's and VASP's mean charges of an element differed by 0.01 e in the median, and by about 0.3 e at most, in perchlorates, where our DFT code's match a calculation with all the electrons."}, "notes": ["A Bader charge is not an oxidation state: in a salt it's usually smaller, and in an alloy it also counts how the atoms share the space.", "Our own script averages the atoms' charges, and gives any maximum of the density on a bond between two like atoms of a non-metal or metalloid to those atoms.", "Electrons between the atoms, as in an electride, count as an atom's unless the density has a maximum there.", "The remaining notes are on the crystal's structure and ground state.", "Without a U, r²SCAN can turn an insulating oxide or halide with moments into a metal.", "r²SCAN can give a metal moments that are too large, or that the real one lacks, and can choose the wrong order."], "caution": "The crystal's structure or ground state is in some doubt; see the notes after the results.", "values": {"mean_charges_e": {"Ni": 0.97, "Pd": 0.15, "O": -1.11}, "mean_basin_volumes_Å3": {"Ni": 9.6, "Pd": 16.5, "O": 8.6}}, "structure": {"cell": {"a": 2.841, "c": 4.298}, "sites": [["Ni", "1a", 0, 0, 0], ["Pd", "1d", 0.5, 0.5, 0.5], ["O", "1c", 0.5, 0.5, 0]], "relaxed_in": "r²SCAN", "starting_structure": "a calculated one from the Alexandria database"}, "ground_state": {"method": "r²SCAN", "program": "our DFT code", "energy_above_hull_meV_per_atom": 341, "magnetic_order": "antiferromagnetic"}, "notes_on_the_results": {"notes": ["The remaining notes are on the crystal's structure and ground state.", "The crystal's relaxation began in space group Cmcm with 12 atoms in the primitive cell, and ended within 0.03 Å of the higher symmetry of space group P4/mmm.", "Started from a learned potential's guess instead, DFT relaxes the crystal into another form, with space group Cmcm and 11.93 Å³ per atom, which is 23 meV per atom lower, and which the energy above the hull doesn't count.", "In its magnetic order, a distortion strains the crystal by up to 0.2%, which is averaged out in the structure that is given."]}, "run_times": {"this_property": ["Our DFT code, r²SCAN single point with Bader charges (24 atoms, 288 k-points, spin-polarised): 99 s on 16 vCPUs (AMD EPYC)."]}}